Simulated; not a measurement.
{"subject": "Segregation of P to the coincidence interface of Ir(111) with TiN(001)", "series": ["Guests at the coincidence interface of Ir(111) with TiN(001), in which the guest changes", "P at the interfaces of Ir (fcc), in which the other material or the faces that meet changes"], "method": "Plane-wave PAW r²SCAN, at a cutoff of 570 eV, with no spin–orbit coupling, zero-point energy or entropy. The periodic cell has 184 sites and one guest for every 1.02 nm² of the interface, 9.8 Å from its images. Its size is fixed, and its second interface, whose atoms are held, is 13.5 Å away across the Ir. The learned potential PET-MAD proposed forms at the interface from 112 starts. r²SCAN relaxed 9 of those forms, mostly the likeliest to be lowest. The perfect crystal, in a cell of 108 sites, was searched likewise. The starts had the guest both on sites and in holes, and an atom that it replaces goes to the perfect crystal. A guest beside a vacancy wasn't tried, and a large one may lie lower there. Nor was it tried on the sites of the TiN or inside that, where it may lie lower. Relaxations ran to 0.015 eV/Å, looser than the program's default, on 4 k-points with a Gaussian smearing of 0.25 eV. Each energy is a single point on 25 k-points, at a smearing of 0.15 eV, with a search for lower electronic states, extrapolated to no smearing. In those the program solves a few k-points and interpolates to the rest, which isn't its default, and the search's trials take a coarser mesh. The other cells' meshes are about as dense. The other methods are such single points on r²SCAN's lowest structures, scaled to their own volume of Ir: PBEsol (480 eV, lengths × 0.9959) and RPBE (480 eV, lengths × 1.011). Neighbours are an element's atoms up to 1.25 times as far as its nearest. A segregation energy is a form's energy less that of the guest's lowest form in the perfect crystal, so a negative one means that the interface binds it. Whether the guest would dissolve or precipitate isn't tested.", "known_errors": "In our tests on 6 cases at interfaces, twice the area moved the lowest segregation energy by 0.04 eV on average (8% of the mean size, and at most 0.11 eV), and the change in the work of separation by 0.07 eV on average (8% of the mean size, and at most 0.18 eV). Harder searches on other potentials found a form over 0.05 eV lower, in the bulk or at the interface, in none of 20 random cases, and on the faces in 4 of 20. None of those tests had a compound wire or SiO2. ", "lab_check": "Too few measurements could be compared to pass or fail our segregation energies at interfaces. Against the only one, a loosely measured enthalpy at Al's interface with Al₂O₃, r²SCAN bound the guest too weakly, by 57% of the measured size.", "clean_interface": {"method": "r²SCAN", "surface_cells_of_wire_and_partner": [16, 11], "angle_between_their_shortest_lattice_vectors_deg": 4.3, "wire_strain_percent": 0, "partner_principal_strains_percent": [3.6, 0.3], "wire_thickness_A": 13.5, "partner_thickness_A": 8.8, "wire_atoms_in_a_full_layer": 16, "wire_atoms_added_at_the_interface": 0, "wires_outer_layers": [{"atoms": 16, "spacing_from_the_partners_first_layer_A": 2.41}], "pairs_across_the_interface": {"Ir-N": {"shortest_A": 2.13, "within_2.54_A": {"pairs_per_nm2": 3.9, "mean_A": 2.17}}, "Ir-Ti": {"shortest_A": 2.52, "within_3.61_A": {"pairs_per_nm2": 42.0, "mean_A": 2.97}}}, "work_of_separation_J_m2": 2.15, "work_of_parting_one_layer_within_the_wire_J_m2": 4.03, "found_by": "learned potentials' searches over translations and the number of the wire's atoms, with the lowest forms relaxed in r²SCAN. The orientation and termination were chosen, and the interface was kept sharp."}, "in_the_perfect_crystal": [{"form": "in place of Ir", "r²SCAN": {"site_without_the_guest": {"neighbours": "12 Ir at a mean 2.72 Å", "Voronoi_volume_A3": 14.2}, "guest_off_that_site_A": 0.43, "guest_to_neighbours_A": {"Ir": [2.42, 2.43, 2.44, 2.45, 2.72, 2.74, 2.75, 2.76]}, "guest_Voronoi_volume_A3": 14.0, "largest_move_of_the_host_A": 0.03, "guest_Bader_charge_e": 0.17}}, {"form": "interstitial", "r²SCAN": {"nearest_site_of_the_clean_cell_A": 1.92, "guest_to_neighbours_A": {"Ir": [2.18, 2.18, 2.18, 2.18, 2.18, 2.18]}, "guest_Voronoi_volume_A3": 10.3, "largest_move_of_the_host_A": 0.26, "guest_Bader_charge_e": 0.82, "above_the_lowest_eV": 1.87}}], "at_the_interface": [{"form": "in place of Ir, 1.2 Å from the plane", "such_places_per_nm2": 0.98, "r²SCAN": {"site_without_the_guest": {"neighbours": "2 Ti at a mean 2.84 Å, 9 Ir at a mean 2.72 Å and 2 N at a mean 3.08 Å", "Voronoi_volume_A3": 14.6}, "guest_off_that_site_A": 0.32, "guest_to_neighbours_A": {"Ir": [2.36, 2.44, 2.47, 2.49, 2.55, 2.55, 2.73, 2.92], "Ti": [2.96, 3.41], "N": [3.08, 3.59]}, "guest_Voronoi_volume_A3": 13.7, "largest_move_of_the_host_A": 0.43, "guest_Bader_charge_e": 0.1, "segregation_energy_eV": -1.36}}, {"form": "in place of Ir, 1.2 Å from the plane", "such_places_per_nm2": 0.98, "r²SCAN": {"site_without_the_guest": {"neighbours": "2 Ti at a mean 2.86 Å, 9 Ir at a mean 2.73 Å and 2 N at a mean 3.06 Å", "Voronoi_volume_A3": 14.7}, "guest_off_that_site_A": 0.34, "guest_to_neighbours_A": {"Ir": [2.37, 2.48, 2.49, 2.49, 2.5, 2.67, 2.69, 2.86], "Ti": [2.96, 3.42], "N": [3.05, 3.59]}, "guest_Voronoi_volume_A3": 13.9, "largest_move_of_the_host_A": 0.39, "guest_Bader_charge_e": 0.06, "segregation_energy_eV": -1.35}}, {"form": "in place of Ir, 1.3 Å from the plane", "such_places_per_nm2": 0.98, "r²SCAN": {"site_without_the_guest": {"neighbours": "2 Ti at a mean 2.84 Å, 9 Ir at a mean 2.72 Å and 4 N at a mean 3.46 Å", "Voronoi_volume_A3": 14.7}, "guest_off_that_site_A": 0.33, "guest_to_neighbours_A": {"Ir": [2.43, 2.47, 2.48, 2.56, 2.58, 2.69, 2.94, 2.95], "Ti": [2.84, 3.32], "N": [3.11, 3.41, 3.85]}, "guest_Voronoi_volume_A3": 14.6, "largest_move_of_the_host_A": 0.12, "guest_Bader_charge_e": -0.09, "segregation_energy_eV": -1.23}}, {"form": "in place of Ir, 1.3 Å from the plane", "such_places_per_nm2": 0.98, "r²SCAN": {"site_without_the_guest": {"neighbours": "1 Ti at a mean 2.52 Å, 9 Ir at a mean 2.72 Å and 4 N at a mean 3.44 Å", "Voronoi_volume_A3": 14.8}, "guest_to_neighbours_A": {"Ir": [2.43, 2.46, 2.5, 2.57, 2.65, 2.68, 2.86, 2.98, 3.0], "Ti": [2.87, 3.47], "N": [3.23, 3.48, 3.8, 3.97]}, "guest_Voronoi_volume_A3": 14.8, "largest_move_of_the_host_A": 0.1, "guest_Bader_charge_e": -0.11, "segregation_energy_eV": -1.18}}, {"form": "in place of Ir, 1.3 Å from the plane", "such_places_per_nm2": 0.98, "r²SCAN": {"site_without_the_guest": {"neighbours": "2 Ti at a mean 2.80 Å, 9 Ir at a mean 2.71 Å and 3 N at a mean 3.36 Å", "Voronoi_volume_A3": 14.5}, "guest_to_neighbours_A": {"Ir": [2.49, 2.49, 2.5, 2.5, 2.54, 2.71, 2.84, 3.02, 3.07], "Ti": [2.66, 3.19], "N": [3.13, 3.26]}, "guest_Voronoi_volume_A3": 14.2, "largest_move_of_the_host_A": 0.2, "guest_Bader_charge_e": -0.11, "segregation_energy_eV": -1.14}}, {"form": "in place of Ir, 1.3 Å from the plane", "such_places_per_nm2": 0.98, "r²SCAN": {"site_without_the_guest": {"neighbours": "2 Ti at a mean 2.83 Å, 9 Ir at a mean 2.70 Å and 2 N at a mean 3.15 Å", "Voronoi_volume_A3": 14.4}, "guest_off_that_site_A": 0.36, "guest_to_neighbours_A": {"Ir": [2.42, 2.43, 2.5, 2.55, 2.55, 2.82, 2.97, 2.98], "Ti": [2.57, 3.2], "N": [3.12, 3.24]}, "guest_Voronoi_volume_A3": 14.0, "largest_move_of_the_host_A": 0.2, "guest_Bader_charge_e": -0.1, "segregation_energy_eV": -1.07}}, {"form": "in place of Ir, 2.7 Å from the plane (the roomiest site)", "such_places_per_nm2": 0.98, "r²SCAN": {"site_without_the_guest": {"neighbours": "12 Ir at a mean 2.76 Å", "Voronoi_volume_A3": 14.8}, "guest_off_that_site_A": 0.78, "guest_to_neighbours_A": {"Ir": [2.31, 2.35, 2.39, 2.46, 2.47, 2.53]}, "guest_Voronoi_volume_A3": 14.2, "largest_move_of_the_host_A": 0.26, "guest_Bader_charge_e": 0.21, "segregation_energy_eV": -0.86}}, {"form": "in place of Ir, 3.5 Å from the plane (the tightest site)", "such_places_per_nm2": 0.98, "r²SCAN": {"site_without_the_guest": {"neighbours": "12 Ir at a mean 2.71 Å", "Voronoi_volume_A3": 14.1}, "guest_off_that_site_A": 0.49, "guest_to_neighbours_A": {"Ir": [2.37, 2.42, 2.47, 2.51, 2.55, 2.61, 2.63, 2.92]}, "guest_Voronoi_volume_A3": 13.7, "largest_move_of_the_host_A": 0.25, "guest_Bader_charge_e": 0.19, "segregation_energy_eV": -0.46}}], "lowest_form": {"segregation_energy_eV": {"r²SCAN": -1.36, "PBEsol": -1.38, "RPBE": -1.28}, "agreement": "The methods agree on the sign. In r²SCAN, PBEsol and RPBE the interface binds the guest. They span 0.10 eV, or 7% of the largest."}, "cohesion": {"method": "The cell is parted between its two materials by 13 Å of vacuum, with a dipole correction, and relaxed. The change in the work of separation is the guest's energy on the faces less that in its lowest form at the interface (Rice and Wang's measure), so a positive one strengthens it and a negative one embrittles it. This is ideal brittle parting, with no plasticity, and it matters only as far as the guest gathers there. r²SCAN relaxed 4 of the potential's forms on the faces. The two materials stay joined at the cell's second interface.", "lab_check": "This sort missed its lab check, of the sign of a guest's effect on adhesion. With the guest in the lowest form that counted on either face, r²SCAN (in some cases r²SCAN+rVV10) had the right sign in 12 of 13 cases where it lowers a measured adhesion, and in 6 of 11 where it raises one (3 of 11 before we found values on oxides' faces unsound, and stopped counting them). With the guest kept on the wire's face those were 9 of 13 and 9 of 11. Most of the measurements are loose, and a bare face can be far more reactive than a real one.", "with_the_guest_on_the_face_of_the_wire": {"form": "added, 1.7 Å beyond the outermost plane of the face of Ir", "r²SCAN": {"guest_to_neighbours_A": {"Ir": [2.3, 2.3, 2.3]}, "largest_move_of_the_host_A": 0.1, "guest_Bader_charge_e": 0.21, "change_in_work_function_eV": -0.05, "segregation_energy_eV": -3.59}, "change_in_work_of_separation_eV_per_guest": {"r²SCAN": -2.23, "PBEsol": -1.95, "RPBE": -2.04}, "at_this_coverage": {"r²SCAN": {"J_m2": -0.35, "percent_of_the_clean_work": -16.2}}, "agreement": "The methods agree on the sign. In r²SCAN, PBEsol and RPBE it lowers the work of separation of the interface. They span 0.28 eV, or 13% of the largest."}, "with_the_guest_on_the_face_of_the_other_material": {"form": "added, 1.5 Å beyond the outermost plane of the face of TiN", "r²SCAN": {"guest_to_neighbours_A": {"N": [1.73]}, "largest_move_of_the_host_A": 0.17, "guest_Bader_charge_e": -0.07, "change_in_work_function_eV": 0.6, "segregation_energy_eV": -1.39}, "change_in_work_of_separation_eV_per_guest": {"r²SCAN": -0.03, "PBEsol": 0.3, "RPBE": 0.11}, "at_this_coverage": {"r²SCAN": {"J_m2": 0.0, "percent_of_the_clean_work": -0.2}}, "agreement": "In PBEsol and RPBE it raises the work of this parting, which isn't the easiest. In r²SCAN the value is within 0.05 eV of zero. They span 0.33 eV, or 110% of the largest."}}, "structure": {"about": "The lowest form at the interface, relaxed in r²SCAN, in Å, from the guest outwards. The interface is normal to z.", "cell": [[-2.719, 9.418, 0.0], [-10.875, 0.0, 0.0], [0.257, 1.397, 22.301]], "atoms": "P 0.00 0.00 0.00; Ir 1.43 0.72 -1.74; Ir 1.14 -2.06 0.66; Ir -1.31 0.74 -1.96; Ir 0.06 -1.66 -1.85; Ir 1.29 2.09 0.68; Ir -2.54 -0.10 0.25; Ir -1.39 2.34 0.26; Ir -1.46 -2.51 0.24; Ti 1.18 0.06 2.71; Ir 3.00 -0.06 0.68; N -0.87 0.48 2.91; Ti -1.32 -1.58 2.71; Ir 0.07 3.09 -1.80; N 0.89 -2.11 2.76; Ir 2.77 -1.66 -1.83; Ir -2.67 -1.66 -1.98; Ti -0.54 2.59 2.71; N 1.59 2.19 2.78; Ti -2.97 1.00 2.52; N 3.34 -0.38 2.74; Ir 0.08 1.50 -4.09; Ir 1.42 -0.85 -4.07; Ir -1.30 -0.85 -4.14; Ir -4.01 0.70 -1.99; Ir -2.68 3.07 -1.97; Ir 2.76 3.05 -1.94; Ir 4.11 0.72 -1.89; N -3.31 -1.28 2.94; Ir -4.00 2.29 0.22; Ir 1.41 -3.99 -1.86; Ir -1.31 -4.01 -1.99; Ir 0.01 4.67 0.63; Ti 2.99 -2.56 2.67; Ir 4.17 2.30 0.23; Ir -4.09 -2.45 0.21; Ir 4.13 -2.43 0.31; Ti 3.82 1.70 2.68; N 1.25 0.04 4.83; N -2.61 3.04 2.99; Ti 0.44 -4.22 2.68; Ti -0.90 0.47 4.93; N -1.60 -3.86 2.97; Ir -2.67 1.51 -4.17; Ir 2.77 1.49 -4.15; Ir 0.06 -3.21 -4.13; Ir -5.28 -0.07 0.24; N -1.23 -1.67 4.86; Ti 0.87 -2.11 4.87; Ir -2.75 4.63 0.26; Ir 2.78 4.62 0.26; Ti 2.02 4.33 2.68; N -0.11 4.75 2.75; Ti 1.59 2.19 4.85; N -0.49 2.62 4.91; Ti -3.64 -3.52 2.51; Ir -1.29 3.86 -4.09; Ir 1.40 3.84 -4.12; N -2.95 0.88 4.96; Ir -4.03 -0.86 -4.17; Ir 4.09 -0.85 -4.13; Ti 3.36 -0.40 4.81; Ir 2.77 -3.21 -4.10; Ir -2.67 -3.22 -4.18; N -5.04 1.35 2.95; Ir -4.05 -3.99 -2.00; Ir 4.10 -4.01 -1.87; Ir 5.47 -1.61 -1.98; Ti -3.32 -1.26 4.90; N 2.98 -2.53 4.83; Ti 5.57 -1.01 2.65; Ir 0.08 -0.06 -6.31; Ti -4.66 3.46 2.50; N 3.72 1.74 4.83; Ti -2.59 3.08 4.93; N 4.14 3.86 2.95; Ti -1.60 -3.78 4.90; N 0.51 -4.24 4.87; Ir -5.40 3.06 -2.00; N 5.14 -3.04 2.91; N 1.99 4.30 4.84; Ti -0.11 4.75 4.87; Ir -1.27 2.29 -6.29; Ir -2.67 -0.08 -6.34; Ir -1.30 -2.43 -6.33; Ir 1.43 -2.42 -6.34; Ir 1.42 2.28 -6.39; Ir -4.03 3.84 -4.18; Ir 2.76 -0.08 -6.40; Ir -5.40 1.49 -4.16; Ir 4.10 3.85 -4.16; N -3.68 -3.41 4.94; Ti 1.25 0.03 6.97; Ti -4.98 1.28 4.87; Ir -5.41 4.62 0.22; N -0.86 0.48 7.09; Ti -1.23 -1.67 7.01; N 5.46 -0.84 4.83; N 0.90 -2.09 7.00; Ti 4.13 3.85 4.87; N 1.61 2.17 6.97; Ti -0.49 2.59 7.07; Ir 5.45 -3.21 -4.15; Ti 5.10 -2.98 4.87; N -4.67 3.45 4.99; N 3.34 -0.39 6.95; Ti -2.95 0.90 7.14; Ir -4.05 2.27 -6.35; N -3.33 -1.27 7.06; Ir 0.08 -4.78 -6.31; Ir -4.05 -2.43 -6.36; Ir 4.11 2.27 -6.39; Ti 2.99 -2.50 6.96; Ir 4.12 -2.42 -6.41; Ti 3.73 1.72 6.93; N -2.57 3.02 7.11; Ti 0.54 -4.20 7.00; N -1.60 -3.83 7.08; Ir -5.42 -0.08 -6.37; Ir -2.70 -4.79 -6.35; Ir 2.78 -4.77 -6.35; Ti 1.98 4.36 6.97; N -0.10 4.76 7.00; Ir -1.29 0.72 -8.48; Ir 0.06 -1.63 -8.50; Ti -3.69 -3.42 7.05; N -5.05 1.31 7.02; Ir 1.38 0.69 -8.66; Ti 5.46 -0.88 6.97; N 4.11 3.88 7.03; Ir -2.67 -1.65 -8.52; Ir 0.03 3.05 -8.57; Ti -4.67 3.47 7.08; N 5.09 -2.97 7.03; N 1.28 0.07 9.11; N -1.20 -1.68 9.00; Ti -0.76 0.30 9.20; Ir 2.75 -1.66 -8.68; Ir -2.65 3.05 -8.46; Ir -1.29 -4.01 -8.48; Ir -4.04 0.70 -8.57; Ti 0.97 -2.20 9.20; Ir 1.41 -3.98 -8.52; Ir 2.78 3.07 -8.62; N -0.41 2.69 9.18; Ti 1.70 2.23 9.16; Ir 4.14 0.72 -8.63; Ir 5.48 -4.78 -6.40; N -3.04 0.80 9.20; Ti 3.36 -0.32 9.16; N 3.71 1.74 8.86; N 3.00 -2.48 9.09; Ti -3.44 -1.25 9.24; Ti -1.64 -3.67 9.23; N 2.02 4.30 8.91; Ti -2.61 3.24 9.23; Ir -4.02 -3.98 -8.57; Ir 4.12 -4.01 -8.60; Ir 5.50 -1.61 -8.61; Ti 0.01 4.74 9.23; N 5.41 -0.82 8.90; N -3.71 -3.47 9.14; Ti -5.15 1.23 9.16; Ir -5.40 3.07 -8.59; N -2.19 5.20 9.00; Ti 4.06 3.80 9.16; Ir -1.29 -0.86 -10.64; N -4.71 3.39 9.16; Ti 5.05 -2.95 9.24; Ir -2.64 1.50 -10.63; Ir 0.01 1.50 -11.01; Ir 0.06 -3.22 -10.67; Ir 1.44 -0.87 -11.04; Ir 2.79 1.53 -10.79; Ir -1.32 3.86 -10.73; Ir -2.62 -3.21 -10.72; Ir 1.42 3.87 -10.78; Ir 4.19 -0.84 -10.79; Ir -3.95 -0.85 -11.02; Ir 2.80 -3.23 -11.00; Ir -3.99 3.86 -10.67; Ir -5.37 1.53 -11.07; Ir 5.55 -3.20 -10.77; Ir -6.73 3.91 -11.02"}, "run_times": ["relaxations with the learned potential PET-MAD, which propose the guest's sites, 3 runs (108 to 184 atoms): 138 to 667 s each on 16 vCPUs (AMD EPYC, Intel Xeon).", "r²SCAN relaxation, 3 runs (108 to 109 atoms): 135 to 470 s each on 8 vCPUs (AMD EPYC).", "r²SCAN single point, with a search for lower electronic states, in the DFT code, 9 runs (108 to 184 atoms): 302 to 2,637 s each on 16 vCPUs (AMD EPYC, Intel Xeon).", "r²SCAN single point, with a search for lower electronic states, in the DFT code, 4 runs (108 to 184 atoms): 38 to 91 s each on one H200.", "PBEsol stresses of the perfect crystal, for its lattice, in the DFT code (1 atoms): 5 s on 16 vCPUs (AMD EPYC).", "PBEsol single point, with a search for lower electronic states, in the DFT code, 4 runs (108 to 184 atoms): 21 to 39 s each on one H200.", "RPBE stresses of the perfect crystal, for its lattice, in the DFT code (1 atoms): 5 s on 16 vCPUs (AMD EPYC).", "RPBE single point, with a search for lower electronic states, in the DFT code, 4 runs (108 to 184 atoms): 22 to 41 s each on one H200.", "r²SCAN relaxation, 2 runs (184 atoms): 15 to 22 s each on one H200.", "r²SCAN relaxation, 16 runs (184 to 185 atoms): 476 to 1,547 s each on 16 vCPUs (AMD EPYC, Intel Xeon, Intel Xeon 6975P-C).", "PBEsol single point, with a search for lower electronic states, in the DFT code (184 atoms): 1,150 s on 16 vCPUs (Intel Xeon).", "RPBE single point, with a search for lower electronic states, in the DFT code (184 atoms): 1,433 s on 16 vCPUs (Intel Xeon).", "r²SCAN single point, with a search for lower electronic states, in the DFT code, 4 runs (184 to 185 atoms): 104 to 111 s each on one H100.", "PBEsol single point, with a search for lower electronic states, in the DFT code, 3 runs (184 to 185 atoms): 42 to 45 s each on one H100.", "RPBE single point, with a search for lower electronic states, in the DFT code, 3 runs (184 to 185 atoms): 44 to 46 s each on one H100."]}